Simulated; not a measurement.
{"formula": "SrCO3", "space_group": "Pmmn", "property": "elastic stiffness", "method": {"name": "r²SCAN, from the stresses under strains of about 1% with the atoms relaxed, at 0 K", "program": "dft", "known_error": "In our tests of r²SCAN on semiconductors and insulators without moments, the bulk modulus was typically 6% from the measured one (167 crystals), and the shear modulus 4%, mostly too high (57)."}, "notes": ["The constants are the independent ones, in Voigt's notation, with x along a and y in the plane of a and b.", "The remaining notes are on the crystal's structure and ground state.", "The gap in r²SCAN is typically 20 to 30% too narrow, by our tests."], "caution": "Some of these results are doubtful; see the notes after them.", "structure": {"origin_choice": 2, "cell": {"a": 5.014, "b": 5.212, "c": 4.449}, "sites": [["Sr", "2a", 0.25, 0.25, 0.1191], ["C", "2b", 0.25, 0.75, 0.4941], ["O", "2b", 0.25, 0.75, 0.2034], ["O", "4e", 0.25, 0.5356, 0.6361]], "relaxed_in": "r²SCAN", "starting_structure": "a calculated one from the Open Quantum Materials Database"}, "values": {"bulk_modulus_GPa": null, "shear_modulus_GPa": null, "young_modulus_GPa": null, "poisson_ratio": null, "elastically_stable": false, "elastic_constants_GPa": {"C11": 83.3, "C12": 50.2, "C13": 26.4, "C22": 196, "C23": 44.1, "C33": 227, "C44": 50.5, "C55": -39.6, "C66": 16.2}, "density_g_per_cm3": 4.22}, "measured": ["Measured on SrCO3 (strontianite, Pnma): density 3.7 g/cm³.", "Measured on SrCO3 (Pnma): density 3.7 g/cm³ (288 to 298 K).", "Measured on SrCO3 (strontianite, Pnma): density 3.785 g/cm³ (299 K, X-ray cell volume)."], "ground_state": {"method": "r²SCAN", "program": "dft", "energy_above_hull_meV_per_atom": 91, "magnetic_order": "none"}, "notes_on_the_results": {"notes": ["The crystal is mechanically unstable, and has no moduli: the strain ε₅ lowers its energy.", "The remaining notes are on the crystal's structure and ground state.", "The crystal lies 91 meV per atom above another structure of this formula, a measured one (COD 9008198) in space group Pnma."]}, "run_times": {"this_property": ["r²SCAN relaxation in a fixed cell for the elastic constants, 6 runs (10 atoms, 160 k-points): from 7 s (5 steps) to 11 s (7 steps) on 16 vCPUs (AMD EPYC), summing to 54 s.", "r²SCAN relaxation in a fixed cell for the elastic constants (10 atoms, 160 k-points, 2 steps): 10 s on 4 vCPUs (AMD EPYC).", "Together these used 15 vCPU-minutes."]}}